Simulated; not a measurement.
{"formula": "NaCl", "space_group": "Fm-3m", "property": "surface energy and band edges", "of": {"face": "(1 0 0)", "termination": "NaCl, with NaCl at 2.80 Å beneath it as cut"}, "method": {"name": "r²SCAN on a slab, with HSE06 for the band edges that are marked so", "program": "dft", "known_error": "In our tests on ten faces, ionisation energies were on average 0.4 eV off in HSE06 and 0.8 in r²SCAN, and up to 1.1 and 1.7 too low (MgO), and seven faces' affinities 0.3 and 0.4 eV off on average, and up to 0.9 and 1.2; the surface energy is untested."}, "notes": ["The cut breaks 12.7 Na–Cl (2.80 Å) bonds per nm², for the two new faces together.", "The slab is bare and stoichiometric. A learned potential (PET-OMat) chose its cut and starting positions, from which r²SCAN relaxed it, with its middle held. A reconstruction may have been missed.", "The remaining notes are on the crystal's structure and ground state.", "The gap of a halide in r²SCAN is typically 25 to 35% too narrow, by our tests."], "values": {"surface_energy_J_per_m2": 0.2, "ionisation_energy_eV": 6.99, "electron_affinity_eV": 1.02, "ionisation_energy_hse06_eV": 7.57, "electron_affinity_hse06_eV": 1.01, "gap_at_face_eV": 5.97, "tensile_surface_stress_averaged_over_directions_N_per_m": 0.5, "outer_atoms_move_out_from_slab_middle_A": {"Na": -0.06, "Cl": 0.04}}, "measured": ["Measured on NaCl (Fm-3m): electron affinity 0.8 eV (published photoelectric threshold minus luminescence-excitation gap).", "Measured on NaCl (Fm-3m): electron affinity 0.5 eV (single crystal, from Ag vacuum threshold minus Ag contact barrier, internal photoemission threshold).", "Measured on NaCl (rock salt, Fm-3m): electron affinity 0.5 eV (single crystal, from lowering of Na work function at Na colloids in NaCl, photoconductivity versus photoemission threshold).", "Measured on NaCl (Fm-3m): ionisation energy 8.54 eV (photoelectric threshold).", "Measured on NaCl (Fm-3m): ionisation energy 9 eV.", "Measured: surface energy 0.3 J/m² (halite, single crystal, (100) face).", "Measured: surface energy 0.31 J/m² (NaCl structure, (100) face)."], "structure": {"cell": {"a": 5.608}, "sites": [["Na", "4a", 0, 0, 0], ["Cl", "4b", 0.5, 0.5, 0.5]], "relaxed_in": "r²SCAN", "starting_structure": "a measured one from the Crystallography Open Database", "slab": {"atoms": 16, "thickness_A": 22.4, "surface_cell": {"a": 3.97, "b": 3.97, "gamma": 90.0}}}, "ground_state": {"method": "r²SCAN", "program": "dft", "energy_above_hull_meV_per_atom": 0, "magnetic_order": "none"}, "run_times": {"this_property": ["The learned potential PET-OMat, first guess at the structure, which DFT may not use (2 atoms): 7 s on 4 vCPUs (Intel Xeon).", "The learned potential PET-OMat, screening and relaxations of candidate slabs, 3 runs (at most 128 atoms): from 22 s (1 face) to 50 s (7 faces) on 16 vCPUs (AMD EPYC), summing to 1.8 min.", "r²SCAN relaxation in a fixed cell, 3 runs (cell with vacuum): from 9 s (12 atoms, 25 k-points, 2 steps) to 15 s (16 atoms, 15 k-points, 4 steps) on 4 vCPUs (AMD EPYC), summing to 35 s.", "r²SCAN relaxation in a fixed cell, 7 runs (cell with vacuum): from 9 s (22 atoms, 15 k-points, 3 steps) to 23 s (48 atoms, 6 k-points, 4 steps) on 16 vCPUs (AMD EPYC), summing to 1.9 min.", "r²SCAN single point, 16 runs: from 5 s (2 atoms, 324 k-points) to 47 s (32 atoms, 12 k-points, cell with vacuum) on 4 vCPUs (AMD EPYC), summing to 3.6 min.", "r²SCAN single point, 4 runs (cell with vacuum): from 10 s (32 atoms, 16 k-points) to 35 s (48 atoms, 8 k-points) on 16 vCPUs (AMD EPYC), summing to 84 s.", "r²SCAN single point with band energies, 5 runs (cell with vacuum): from 8 s (16 atoms, 36 k-points, bands at 23 k-points) to 47 s (64 atoms, 8 k-points, bands at 18 k-points) on 16 vCPUs (AMD EPYC), summing to 2.1 min.", "r²SCAN single point with band energies, 2 runs (2 atoms, bands at 1 k-point): 3 s (5×5×5 k-mesh) and 5 s (6×6×6 k-mesh) on 4 vCPUs (AMD EPYC).", "HSE06 single point, 6 runs: from 5 s (2 atoms, 5×5×5 k-mesh) to 47 s (48 atoms, 3 k-points, cell with vacuum) on 16 vCPUs (AMD EPYC), summing to 2.7 min.", "Together these used 2.9 vCPU-hours.", "These runs were for 5 cuts of its faces together."]}}